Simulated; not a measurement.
{"formula": "PrFe4P12", "space_group": "Im-3", "property": "relaxed structure and ground state", "method": {"name": "r²SCANh", "program": "our DFT code", "in_general": "The crystal is relaxed with density functional theory in our DFT code, a plane-wave PAW code, using r²SCANh, a hybrid of r²SCAN with a tenth of exact exchange, with spin. DFT starts from a learned potential's guess (PET-MAD or PET-OMat) where that lies near the starting structure, and from the starting structure too where the guess goes far. A few collinear magnetic orders are tried wherever a moment survives, and the relaxation keeps the starting symmetry unless such an order lowers it. All this is at 0 K, for perfectly ordered crystals, without zero-point energy, spin–orbit coupling, a Hubbard U or long-range dispersion forces. Here r²SCAN relaxes each crystal first and searches its magnetic orders. r²SCANh then relaxes it again on a coarser k-mesh, and its energy is corrected to the usual mesh by the change that r²SCAN shows between the two. That leaves an error of about 2 meV per atom in an insulator, and up to 20 in a metal. Where both functionals give a crystal no moments and a gap of over 0.15 eV, and r²SCAN shows that the coarser mesh displaces its structure, that is corrected in the same way.", "caveats": ["Holding 4f in the core can leave false steps in formation energy against La and Lu, which keep it in the valence. We haven't measured them in r²SCANh. A frozen 4f shell overstates the lanthanides' contraction. In our r²SCAN tests against measured cells, insulators' volumes were typically 2% too large with Pr or Nd and 1 to 2% too small with Dy to Tm, against 0.5% too large with Y, La or Lu.", "Our PAW files hold the 4f electrons of Pr in the core, as those of a trivalent ion, so its 4f moments and levels are left out unless a method treats that shell by name."]}, "notes": ["Pr is calculated as trivalent, with its 4f electrons held in the core, so their moment and levels are left out. Its PAW file is pslibrary's, regenerated by Quantum ESPRESSO 7.5's atomic code with an added f projector that was set by agreement with VASP.", "Holding 4f in the core can leave false steps in formation energy against La and Lu, which keep it in the valence. We haven't measured them in r²SCANh. A frozen 4f shell overstates the lanthanides' contraction. In our r²SCAN tests against measured cells, insulators' volumes were typically 2% too large with Pr or Nd and 1 to 2% too small with Dy to Tm, against 0.5% too large with Y, La or Lu.", "r²SCANh began from r²SCAN's result, and ran on a coarser k-mesh. Its energy is corrected to the usual mesh by the change that r²SCAN shows between the two, which in a metal leaves it uncertain by 5 to 20 meV per atom."], "caution": "Some of these results are doubtful; see the notes after them.", "structure": {"cell": {"a": 7.773}, "sites": [["Pr", "2a", 0, 0, 0], ["Fe", "8c", 0.25, 0.25, 0.25], ["P", "24g", 0, 0.1503, 0.354]], "relaxed_in": "r²SCANh", "starting_structure": "a measured one from the Crystallography Open Database", "before_relaxation": {"space_group": "Im-3", "cell": {"a": 7.813}, "sites": [["Pr", "2a", 0, 0, 0], ["Fe", "8c", 0.25, 0.25, 0.25], ["P", "24g", 0, 0.1508, 0.3521]]}}, "values": {"volume_Å3_per_atom": 13.81, "density_g_per_cm3": 5.21, "formation_energy_eV_per_atom": -0.454, "band_gap_eV": 0.0, "magnetic_order_without_4f_moments": "ferromagnetic", "net_spin_moment_without_4f_moments_μB_per_formula_unit": 0.59, "largest_atomic_spin_moment_without_4f_moments_μB": 0.16}, "measured": ["Measured at an unlisted temperature: a = 7.813 Å (Journal of Alloys and Compounds 323, 516, 2001; COD 1526596). The relaxed volume is 1.5% smaller. In the measured cell, the relaxed fractional coordinates put every atom within 0.02 Å of its measured place."], "notes_on_the_results": {"notes": ["Relaxed PrFe₄P₁₂: space group Im-3, 17 atoms in the primitive cell, 13.81 Å³ per atom, 5.21 g/cm³", "Neighbours: Pr has 12 P at 2.99 Å and 8 Fe at 3.37 Å [distorted PrP₁₂ icosahedron]. Fe has 6 P at 2.24 Å and 2 Pr at 3.37 Å [FeP₆ octahedron, angles 82 to 98°]. P has 2 Fe at 2.24 Å, 2 P at 2.27 and 2.34 Å and 1 Pr at 2.99 Å. The shortest Fe–Fe distance is 3.89 Å.", "Formation energy: −0.454 eV per atom, from double hcp Pr (space group P6_3/mmc), ferromagnetic bcc Fe (space group Im-3m) and black P (space group Cmce; measured enthalpies start from red P or else from white P, which lies higher).", "Magnetism: ferromagnetic, with a net moment of 0.59 μB per formula unit (μ₀M = 0.029 T). The moments within atomic spheres, whose radii are about 0.4 of each atom's shortest bond and so grow with it, are Pr −0.04, Fe 0.16 μB. Pr's 4f moment is left out, since its 4f electrons are held in the core. r²SCAN gives smaller moments or none. These came from a start with parallel high spins in r²SCANh, which ended 2 meV per atom below its run from r²SCAN's state, before any atom moved. Opposed spins of that size weren't tried, so they may lie lower.", "A second start, with a U on the open shells, didn't converge in at least one of the states that were compared. So a lower state may have been missed, which can lie 0.2 eV per atom below this one.", "r²SCAN had relaxed the crystal to 13.95 Å³ per atom.", "Band gap (r²SCANh): none, so it is a metal."]}, "run_times": {"this_calculation": ["Our DFT code, r²SCAN single point, 11 runs (17 atoms): from 11 s (4×4×4 k-mesh, spin-polarised) to 77 s (108 k-points, spin-polarised, light settings) on 4 vCPUs (Intel Xeon), summing to 5.5 min.", "Our DFT code, r²SCAN single point, 4 runs (spin-polarised): from 9 s (17 atoms, 8×8×8 k-mesh) to 42 s (34 atoms, 54 k-points, light settings) on 16 vCPUs, summing to 76 s.", "Our DFT code, r²SCAN relaxation, 4 runs (17 atoms, 6×6×6 k-mesh, spin-polarised): from 16 s (5 steps) to 65 s (7 steps) on 16 vCPUs (Intel Xeon), summing to 2.6 min.", "Our DFT code, r²SCAN single point (34 atoms, 54 k-points, spin-polarised, light settings): 26 s on 16 vCPUs (AMD EPYC).", "Our DFT code, r²SCANh single point, 2 runs (17 atoms, 4×4×4 k-mesh): 75 s and 1.9 min (spin-polarised) on 16 vCPUs.", "Our DFT code, r²SCANh single point, with its SCF unconverged, 2 runs (17 atoms, 4×4×4 k-mesh, spin-polarised): 77 to 83 s each on 16 vCPUs (AMD EPYC).", "Our DFT code, r²SCANh relaxation, 2 runs (17 atoms, 4×4×4 k-mesh, 4 steps): 4.8 min (spin-polarised) and 5.3 min on 16 vCPUs (AMD EPYC).", "Together these used 5.8 vCPU-hours."]}}